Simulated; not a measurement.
{"formula": "CsLiAg2Cl4", "space_group": "I-42m", "property": "relaxed structure and formation energy", "method": {"name": "r²SCAN+rVV10", "program": "dft"}, "notes": ["A learned potential took the relaxation's first steps, and DFT finished it. No distortion of lower symmetry was looked for, except any that an order of spins or orbitals brings, so the crystal may be unstable against one.", "The hull is built from a list of measured and predicted phases of these elements, in the same method. Most of those were relaxed by a learned potential and then loosely by DFT, which in a few left the potential's cell as it was.", "In our tests the cohesive energies of 22 transition metals missed by 0.4 eV per atom on average, and a compound carries its elements' errors in proportion.", "The formation energy is relative to bcc Cs, bcc Li, fcc Ag and Cl₂ molecules.", "Our list of phases has no other structure of this formula, so none was compared.", "r²SCAN+rVV10 puts Cu's and Ag's filled d levels too high, so such a compound's gap is typically 1 to 2 eV too narrow, and can close."], "structure": {"cell": {"a": 6.934, "c": 8.631}, "sites": [["Cs", "2a", 0, 0, 0], ["Li", "2b", 0, 0, 0.5], ["Ag", "4d", 0, 0.5, 0.25], ["Cl", "8i", 0.1921, 0.1921, 0.3398]], "relaxed_in": "r²SCAN+rVV10", "before_relaxation": {"source": "a calculated one from the Alexandria database", "space_group": "I-42m", "cell": {"a": 6.968, "c": 9.288}, "sites": [["Cs", "2a", 0, 0, 0], ["Li", "2b", 0, 0, 0.5], ["Ag", "4d", 0, 0.5, 0.25], ["Cl", "8i", 0.1903, 0.1903, 0.3402]]}}, "values": {"formation_energy_eV_per_atom": -1.405, "energy_above_hull_meV_per_atom": 53, "cohesive_energy_eV_per_atom": 3.15, "band_gap_eV": 2.2, "gap_is_direct": false, "least_direct_gap_eV": 2.75, "density_g_per_cm3": 3.98, "volume_Å3_per_atom": 25.94, "magnetic_order": "none", "dimensions_of_bonding": 3, "is_polar": false, "nearest_neighbours_Å": {"Li–Cl": 2.34, "Ag–Cl": 2.63, "Cs–Cl": 3.32}, "neighbours": {"Cs": "8 Cl (4 at 3.32 and 4 at 3.49 Å) [CsCl₈ triangular dodecahedron]", "Li": "4 Cl at 2.34 Å [LiCl₄ tetrahedron]", "Ag": "4 Cl at 2.63 Å [AgCl₄, with angles of 95 and 146°]", "Cl": "1 Li at 2.34 Å, 2 Ag at 2.63 Å and 2 Cs at 3.32 and 3.49 Å"}, "lowest_mixture_of_other_formulas": [{"formula": "CsAgCl2", "space_group": "Cmcm", "share_of_atoms": 0.5, "formation_energy_eV_per_atom": -1.518, "structure_is_from": "the Materials Project"}, {"formula": "AgCl", "space_group": "Fm-3m", "share_of_atoms": 0.25, "formation_energy_eV_per_atom": -0.673, "structure_is_from": "the Materials Project"}, {"formula": "LiCl", "space_group": "Fm-3m", "share_of_atoms": 0.25, "formation_energy_eV_per_atom": -2.126, "structure_is_from": "the Materials Project"}], "energy_above_that_mixture_meV_per_atom": 53}, "notes_on_the_results": {"notes": ["Through its 4 Cl, Li shares corners with 8 Ag. Through its 4 Cl, Ag shares corners with 4 Li and 4 Ag (Ag–Cl–Ag 137°). That count leaves out Cs.", "No moments survive from a start with parallel spins.", "The band gap is indirect, from the zone-boundary point k = (0, 0, 1) to Γ. The least direct gap lies at Γ. Here k is in the reciprocal axes of the conventional cell."], "on_the_method": {"known_error": "On compounds with a large volume per atom in our tests, it missed measured formation enthalpies by 0.06 eV per atom and volumes by 1.7% on average. Its competing phases and elements may have used any of our builds. Put on one zero, their energies agreed within 0.13 meV per atom in nine of ten, but about one magnetic run in fifty ended in another state."}}, "run_times": {"relaxation_and_ground_state": ["The learned potential PET-MAD, first guess at the structure, which DFT may not use (8 atoms): 11 s on 4 vCPUs (AMD EPYC).", "r²SCAN+rVV10 single point, 2 runs (8 atoms): 13 s (192 k-points) and 15 s (75 k-points, spin-polarised) on 4 vCPUs (Intel Xeon).", "r²SCAN+rVV10 relaxation (8 atoms, 75 k-points, 6 steps): 21 s on 4 vCPUs (Intel Xeon).", "r²SCAN+rVV10 single point with band energies, 3 runs (8 atoms, 75 k-points): from 10 s (bands at 12 k-points) to 17 s (bands at 59 k-points) on 4 vCPUs (Intel Xeon), summing to 38 s.", "Together these used 6.5 vCPU-minutes."]}}